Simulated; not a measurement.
{"material": "amorphous SiO₂/largely crystalline HfO₂ with an oxide layer of 75% Mo and 25% Gd", "family": "dipole layers between amorphous silica and largely crystalline hafnia", "design": {"dopant": "Mo", "codopant": "Gd", "share": 25}, "added_cations_1e14_per_cm2": {"Gd": 1.81, "Mo": 5.44}, "method": "Learned potentials made this structure. NEP89 quenched the two films, and PET-MAD relaxed them, and then, with every mass set to 25 u, melted the middle of the stack at 5000 K, held it at 3200 K for 4.5 ps, cooled it to 1400 K in 9 ps and then to 100 K, and relaxed it. r²SCAN in VASP at 420 eV (PAW, Γ point, dipole correction) then relaxed it for up to 12 steps, towards 0.12 eV/Å. Atoms tagged 0 stayed where the potentials put them, and those tagged 2 moved as one body. A threshold shift is the vacuum step of a blank, which is the same stack with a layer of HfO₂, less this stack's. The learned potential is poor for open 4f shells, so it melted Y in place of Gd, and only the DFT relaxation tells the two apart. There Gd is trivalent, with its 4f electrons held in the core, so their levels are left out of the gap. Our DFT code has no PAW file of Eu, Gd or Yb with 4f in the core, so VASP calculated these cells. The undoped ones are our DFT code's.", "check_against_measurements": "This method missed its check: for six elements, differences between mean shifts were 0.32 V off, where 0.25 was allowed and predicting no change gives 0.44. That supports a large change's direction, and not its size. The other quantities are unchecked. Measured with Gd alone, in other stacks: about −0.35 V from a cap of unknown dose, though +0.11 V without the gate's silicon overlayer (Caraveo-Frescas et al., Applied Physics Letters, 2012). No measured shift was compared for Mo.", "limits": "There is no silicon channel, gate metal or fixed charge, and the layer was put at the interface by hand. The potentials have no explicit long-range electrostatics. PET-MAD's energies favour large dipoles more than r²SCAN's do, so it probably exaggerates differences between layers. The slab's free faces can set its gap. The melt's height is fixed by an assumed volume for each oxide, which the added thickness mostly repeats.", "note": "This is one small glass. Its step scatters from glass to glass by 0.6 to 1.2 V, depending on the layer, so only the mean of many is a prediction. A state's shares are of its weight inside VASP's PAW spheres, and another division would give other shares.", "zero_of_the_shifts": "The blank only adds HfO₂ to HfO₂, which should shift nothing, yet its vacuum step lies 0.26 ± 0.05 V from that of the stack with no layer, for an unknown cause. So the zero of these shifts is unsure by about that much, and those from the blank were mostly more negative than the measured ones.", "threshold_shift_of_all_cells_V": {"mean": -0.372, "standard_error": 0.076, "cells": 127, "mean_from_the_stack_with_no_layer": -0.111}, "r2SCAN": {"vacuum_step_hafnia_less_silica_eV": -1.054, "slab_gap_eV": 2.575, "highest_filled_state_shares": {"O": 0.92, "Si": 0.0, "Hf": 0.06, "Gd": 0.02, "Mo": 0.0}, "lowest_empty_state_shares": {"O": 0.24, "Si": 0.01, "Hf": 0.03, "Gd": 0.01, "Mo": 0.7}, "threshold_shift_V": -0.539, "largest_force_left_eV_per_angstrom": 0.355, "dopants": {"Gd": {"effective_coordination_number": 5.12, "oxygen_bond_angstrom": 2.275, "share_of_its_oxygens_on_Si": 0.18, "share_of_its_oxygens_on_Hf": 0.45}, "Mo": {"effective_coordination_number": 3.74, "oxygen_bond_angstrom": 1.783, "share_of_its_oxygens_on_Si": 0.24, "share_of_its_oxygens_on_Hf": 0.36}}, "Si_O_Si_bridges": 43, "oxygens_on_one_Si": 10, "O_O_bonds": 0}, "structure_from_the_learned_potentials": {"cell_angstrom": [10.5, 10.5, 31.0], "elements": "O O O Si O O Si O O Si Si Si O O Si Si O Si O Si O Si Si Si O O Si O Si O O O Si Si O O Si O O Si O O Si O O O O O O O O O O Si O Si Si O O Si O O O O O O O O Si O O O O O O O Hf Hf Hf Hf Hf Hf O Hf O Hf O O O O Hf O Hf O O O Hf O O Hf O O O O O O Hf Hf O O O O Hf Hf O O O O O O O O O O Hf O O O O O Hf Hf Hf Hf O Hf O Hf O O O O O Hf Gd O Mo O O O O O O O Mo O O O O Mo O O Mo O O O O Mo O O Mo Gd O", "tags": "10010000100000111011110111110010001010000100001011110011000110000111010121122221211111121222112222112211111121212121211121222121221122221212122111111111111111111111111111111", "positions_angstrom": [[0.615, 10.43, 12.61], [1.394, 6.51, 7.721], [8.62, 4.161, 5.464], [0.672, 6.678, 11.485], [8.257, 10.079, 9.004], [5.277, 7.773, 5.936], [3.845, 8.242, 6.504], [9.301, 0.424, 6.902], [5.124, 8.74, 9.957], [4.896, 7.31, 9.214], [1.675, 0.043, 9.09], [8.517, 4.153, 8.592], [9.757, 8.275, 7.635], [2.667, 0.768, 8.053], [8.177, 10.012, 10.593], [7.346, 2.262, 11.272], [6.423, 1.678, 12.463], [6.628, 7.547, 6.79], [4.461, 6.212, 10.304], [1.238, 1.198, 13.436], [4.489, 0.017, 11.866], [2.959, 7.389, 16.531], [4.367, 3.67, 6.507], [5.238, 9.171, 11.48], [9.428, 9.135, 11.028], [4.309, 7.342, 17.443], [8.674, 4.977, 11.472], [0.279, 7.782, 12.626], [2.022, 5.938, 6.339], [6.277, 7.185, 8.357], [6.122, 10.172, 14.359], [3.202, 4.806, 6.372], [3.911, 0.792, 7.042], [8.727, 9.536, 7.553], [6.528, 2.581, 9.895], [3.847, 7.892, 8.108], [10.073, 9.235, 12.523], [3.892, 2.138, 6.084], [4.679, 3.568, 8.096], [0.535, 7.675, 8.442], [0.061, 2.708, 6.633], [7.598, 5.897, 12.297], [7.195, 4.681, 6.134], [7.486, 8.92, 6.722], [1.434, 8.998, 8.686], [0.747, 5.16, 5.622], [4.469, 5.496, 12.97], [3.81, 9.864, 6.261], [0.306, 7.071, 9.948], [8.408, 1.026, 11.125], [7.823, 10.412, 16.461], [0.223, 2.404, 13.601], [7.202, 4.192, 7.672], [10.064, 4.243, 6.284], [10.21, 5.376, 11.786], [3.9, 6.507, 11.856], [5.148, 2.332, 9.025], [7.341, 6.294, 6.073], [0.371, 0.977, 8.888], [3.373, 1.043, 11.315], [2.305, 0.105, 10.536], [2.702, 7.331, 5.749], [9.688, 4.899, 7.735], [8.979, 2.593, 8.709], [5.714, 4.137, 5.656], [2.272, 6.423, 11.704], [4.052, 2.083, 10.247], [8.338, 5.048, 9.901], [9.943, 1.676, 7.757], [2.582, 1.645, 12.58], [5.21, 1.019, 8.038], [8.126, 1.596, 14.493], [10.009, 0.893, 25.536], [8.412, 8.959, 19.962], [6.462, 4.589, 21.881], [1.26, 3.286, 23.52], [3.012, 4.703, 24.001], [1.259, 2.04, 25.108], [8.265, 7.285, 25.111], [8.192, 4.236, 20.897], [6.511, 4.704, 24.001], [8.495, 0.314, 20.964], [4.594, 2.287, 18.937], [6.207, 6.74, 18.413], [10.144, 10.027, 21.909], [1.311, 0.125, 16.798], [3.375, 7.254, 21.461], [8.271, 8.534, 23.528], [1.962, 2.024, 20.632], [1.261, 5.814, 23.721], [10.012, 9.949, 24.014], [1.263, 8.535, 23.528], [9.088, 2.267, 18.604], [9.796, 7.076, 21.769], [10.015, 8.581, 25.49], [3.011, 8.583, 25.484], [8.261, 2.038, 25.106], [3.009, 3.336, 25.476], [4.17, 4.23, 16.431], [4.784, 5.626, 21.476], [10.01, 3.334, 25.481], [4.76, 0.565, 23.717], [4.602, 8.673, 19.556], [5.963, 7.309, 21.65], [6.648, 9.918, 21.793], [3.034, 10.009, 21.86], [1.32, 3.919, 21.042], [1.293, 0.066, 20.662], [4.762, 5.818, 23.713], [10.072, 4.458, 21.875], [6.508, 3.334, 25.472], [3.033, 4.617, 21.884], [3.009, 9.951, 24.01], [7.974, 7.684, 21.353], [3.016, 6.14, 25.529], [7.618, 6.191, 20.002], [8.263, 0.561, 23.722], [7.394, 8.15, 17.671], [8.54, 4.898, 14.742], [6.581, 5.418, 17.196], [3.01, 0.895, 25.532], [6.597, 6.929, 14.755], [1.258, 0.563, 23.723], [4.758, 3.291, 23.518], [6.51, 9.952, 24.009], [7.784, 0.631, 18.924], [6.512, 6.141, 25.528], [8.14, 2.761, 16.905], [8.266, 3.286, 23.52], [8.263, 5.814, 23.717], [3.14, 7.321, 19.325], [4.783, 9.037, 21.456], [4.759, 2.041, 25.102], [4.764, 7.287, 25.107], [10.011, 6.139, 25.533], [10.012, 4.701, 24.006], [10.133, 9.43, 17.4], [1.262, 7.286, 25.112], [1.51, 8.546, 20.117], [6.513, 8.583, 25.481], [10.164, 0.709, 19.681], [4.762, 8.54, 23.525], [6.508, 0.894, 25.53], [1.166, 7.367, 21.687], [9.741, 2.976, 15.383], [7.429, 3.557, 19.208], [3.888, 4.82, 14.802], [9.781, 6.488, 18.213], [5.829, 4.172, 14.562], [6.875, 9.54, 11.545], [1.437, 5.905, 20.179], [10.483, 1.692, 17.159], [1.506, 0.57, 14.919], [8.248, 3.462, 11.861], [8.397, 9.631, 17.829], [3.073, 6.498, 15.182], [8.792, 9.569, 13.494], [4.567, 7.945, 12.304], [0.398, 4.551, 16.7], [2.876, 2.166, 18.698], [8.592, 2.261, 20.948], [2.673, 3.808, 14.272], [0.51, 5.361, 18.229], [10.188, 3.972, 19.361], [2.218, 0.312, 18.794], [2.329, 8.846, 16.463], [4.598, 5.815, 19.522], [7.39, 0.382, 13.525], [2.007, 6.569, 17.69], [2.707, 1.876, 16.984], [7.042, 5.466, 14.06], [6.185, 3.384, 17.431], [2.208, 3.839, 18.933]]}, "structure_after_r2SCAN": {"cell_angstrom": [10.5, 10.5, 31.0], "elements": "O O O Si O O Si O O Si Si Si O O Si Si O Si O Si O Si Si Si O O Si O Si O O O Si Si O O Si O O Si O O Si O O O O O O O O O O Si O Si Si O O Si O O O O O O O O Si O O O O O O O Hf Hf Hf Hf Hf Hf O Hf O Hf O O O O Hf O Hf O O O Hf O O Hf O O O O O O Hf Hf O O O O Hf Hf O O O O O O O O O O Hf O O O O O Hf Hf Hf Hf O Hf O Hf O O O O O Hf Gd O Mo O O O O O O O Mo O O O O Mo O O Mo O O O O Mo O O Mo Gd O", "tags": "10010000100000111011110111110010001010000100001011110011000110000111010121122221211111121222112222112211111121212121211121222121221122221212122111111111111111111111111111111", "positions_angstrom": [[0.913, 10.308, 12.922], [1.394, 6.51, 7.721], [8.62, 4.161, 5.464], [0.682, 6.742, 11.471], [8.257, 10.079, 9.004], [5.277, 7.773, 5.936], [3.845, 8.242, 6.504], [9.301, 0.424, 6.902], [5.108, 8.742, 9.944], [4.896, 7.31, 9.214], [1.675, 0.043, 9.09], [8.517, 4.153, 8.592], [9.757, 8.275, 7.635], [2.667, 0.768, 8.053], [8.267, 10.071, 10.605], [7.34, 2.327, 11.297], [6.5, 1.759, 12.573], [6.628, 7.547, 6.79], [4.478, 6.214, 10.312], [1.405, 1.276, 13.474], [4.604, 0.006, 11.829], [3.536, 7.776, 16.635], [4.367, 3.67, 6.507], [5.364, 9.154, 11.455], [9.659, 9.426, 11.052], [4.902, 7.714, 17.523], [8.8, 4.988, 11.462], [0.169, 7.788, 12.627], [2.022, 5.938, 6.339], [6.277, 7.185, 8.357], [6.415, 10.561, 14.758], [3.202, 4.806, 6.372], [3.911, 0.792, 7.042], [8.727, 9.536, 7.553], [6.503, 2.622, 9.927], [3.847, 7.892, 8.108], [10.193, 9.338, 12.59], [3.892, 2.138, 6.084], [4.679, 3.568, 8.096], [0.535, 7.675, 8.442], [0.061, 2.708, 6.633], [7.905, 6.02, 12.357], [7.195, 4.681, 6.134], [7.486, 8.92, 6.722], [1.434, 8.998, 8.686], [0.747, 5.16, 5.622], [4.267, 5.465, 12.955], [3.81, 9.864, 6.261], [0.247, 7.122, 9.948], [8.379, 1.104, 11.092], [8.635, 10.709, 16.477], [0.323, 2.44, 13.389], [7.202, 4.192, 7.672], [10.064, 4.243, 6.284], [10.36, 5.34, 11.716], [3.911, 6.559, 11.846], [5.148, 2.332, 9.025], [7.341, 6.294, 6.073], [0.371, 0.977, 8.888], [3.445, 1.008, 11.309], [2.313, 0.121, 10.548], [2.702, 7.331, 5.749], [9.688, 4.899, 7.735], [8.979, 2.593, 8.709], [5.714, 4.137, 5.656], [2.294, 6.66, 11.646], [4.061, 2.068, 10.235], [8.373, 5.058, 9.905], [9.943, 1.676, 7.757], [2.748, 1.647, 12.607], [5.21, 1.019, 8.038], [8.371, 1.96, 14.552], [10.668, 1.275, 25.609], [9.104, 9.362, 20.099], [7.126, 5.002, 21.963], [1.919, 3.668, 23.593], [3.672, 5.085, 24.074], [1.919, 2.423, 25.181], [8.925, 7.667, 25.184], [8.845, 4.633, 20.982], [7.171, 5.086, 24.074], [9.147, 0.707, 21.088], [5.22, 2.652, 18.996], [6.809, 7.105, 18.482], [10.801, 10.406, 22.012], [1.905, 0.484, 16.948], [4.025, 7.633, 21.554], [8.93, 8.917, 23.601], [2.672, 2.411, 20.726], [1.921, 6.196, 23.794], [10.672, 10.332, 24.087], [1.922, 8.917, 23.601], [9.716, 2.668, 18.73], [10.438, 7.42, 21.862], [10.675, 8.964, 25.563], [3.67, 8.966, 25.557], [8.92, 2.42, 25.179], [3.668, 3.718, 25.549], [4.753, 4.529, 16.432], [5.442, 6.026, 21.569], [10.669, 3.716, 25.554], [5.42, 0.947, 23.79], [5.242, 9.024, 19.649], [6.619, 7.697, 21.729], [7.295, 10.292, 21.888], [3.697, 10.398, 21.948], [1.988, 4.302, 21.119], [1.956, 0.459, 20.791], [5.422, 6.2, 23.786], [10.737, 4.805, 21.96], [7.168, 3.717, 25.545], [3.686, 5.01, 21.965], [3.668, 10.334, 24.083], [8.631, 8.064, 21.444], [3.675, 6.523, 25.602], [8.249, 6.599, 20.078], [8.922, 0.944, 23.795], [7.979, 8.565, 17.835], [9.12, 5.033, 14.805], [7.172, 5.809, 17.223], [3.67, 1.277, 25.605], [7.405, 7.338, 14.844], [1.918, 0.945, 23.796], [5.418, 3.674, 23.59], [7.17, 10.335, 24.082], [8.461, 0.994, 18.995], [7.172, 6.524, 25.601], [8.805, 3.032, 16.983], [8.926, 3.668, 23.593], [8.923, 6.197, 23.79], [3.766, 7.698, 19.432], [5.44, 9.403, 21.545], [5.419, 2.423, 25.175], [5.423, 7.67, 25.18], [10.671, 6.522, 25.606], [10.672, 5.083, 24.078], [10.826, 9.776, 17.654], [1.922, 7.668, 25.185], [2.158, 8.934, 20.253], [7.173, 8.966, 25.554], [10.814, 1.216, 19.908], [5.421, 8.922, 23.598], [7.168, 1.277, 25.603], [1.806, 7.729, 21.788], [10.422, 3.128, 15.428], [8.115, 4.016, 19.241], [4.151, 5.079, 14.876], [10.369, 6.849, 18.308], [6.204, 4.727, 14.457], [6.994, 9.457, 11.479], [2.08, 6.278, 20.28], [11.156, 2.068, 17.396], [1.672, 1.041, 15.08], [8.275, 3.517, 11.859], [9.061, 9.998, 17.944], [3.583, 6.823, 15.315], [8.912, 9.815, 13.507], [4.743, 7.915, 12.319], [0.943, 4.875, 16.838], [3.498, 2.527, 18.773], [9.08, 2.656, 21.026], [2.782, 4.091, 14.74], [1.112, 5.729, 18.332], [10.824, 4.357, 19.496], [2.821, 0.671, 18.919], [2.934, 9.247, 16.515], [5.236, 6.207, 19.618], [7.591, 0.68, 13.732], [2.591, 6.977, 17.806], [3.338, 2.148, 17.063], [7.651, 5.795, 14.215], [6.836, 3.732, 17.491], [2.836, 4.206, 18.993]]}, "run_times": ["melt and quench of 2 cells with the learned potential PET-MAD, 64 runs (173 atoms): 2,677 to 6,083 s each on 4 vCPUs (AMD EPYC, Intel Xeon).", "r²SCAN relaxation in VASP, 128 runs (173 atoms): 1,698 to 10,120 s each on 16 vCPUs (AMD EPYC, Intel Xeon).", "HSE06 single point in VASP, 4 runs (173 atoms): 1,449 to 2,208 s each on 16 vCPUs (AMD EPYC, Intel Xeon)."]}